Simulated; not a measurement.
{"material": "amorphous Ta₇₉La₁₄Al₇ oxide", "nominal_atomic_percent": {"Al": 2.13, "La": 4.26, "O": 69.6, "Ta": 24.01}, "how_its_cells_were_made": "The learned potential PET-MAD-S 1.6 cooled 6 melts of about 99 atoms (starting temperature 4000 to 4500 K) at 88 to 99 K/ps, with its pressure corrected to DFT's, to 45% of their starting temperature, and then to 300 K in a few ps. VASP, in r²SCAN+rVV10 without spin, then relaxed each glass's atoms and volume at 0 K. Springs kept the hot anions from pairing. So fast a quench leaves more disorder than a real glass has, and the composition may really crystallise or unmix.", "cell": "Number 6 of 6. One cell's values scatter about the glass's.", "atoms_in_the_cell": {"Al": 3, "La": 4, "O": 68, "Ta": 23}, "structure": {"method": "A learned potential's quench, last relaxed in r²SCAN+rVV10 by our DFT code.", "cubic_cell_side_angstrom": 11.206, "positions_angstrom": {"Al": [[2.55, 9.89, 10.88], [4.16, 1.3, 0.79], [9.14, 1.61, 10.27]], "La": [[11.0, 5.01, 0.74], [4.73, 5.57, 3.82], [1.36, 7.94, 2.43], [4.85, 7.45, 0.08]], "O": [[2.67, 0.23, 0.67], [2.88, 7.04, 7.01], [9.23, 4.58, 4.33], [10.5, 6.54, 2.71], [6.36, 5.3, 5.53], [2.31, 4.86, 5.38], [4.72, 1.03, 7.65], [8.92, 6.39, 6.42], [2.86, 8.62, 0.79], [0.32, 3.94, 3.03], [11.17, 4.95, 6.6], [3.76, 10.0, 9.61], [8.65, 8.76, 1.5], [10.12, 9.6, 3.68], [0.09, 10.14, 1.22], [8.09, 2.15, 4.0], [10.84, 7.49, 5.14], [7.03, 7.72, 10.51], [9.5, 9.16, 10.07], [2.29, 2.13, 5.5], [6.35, 7.87, 6.7], [0.19, 2.17, 7.76], [10.76, 11.18, 5.67], [1.79, 5.88, 1.42], [11.05, 2.47, 4.95], [0.52, 6.65, 8.35], [10.64, 9.01, 7.61], [2.42, 1.34, 9.28], [8.59, 5.83, 0.72], [1.57, 3.63, 11.05], [1.82, 11.14, 7.14], [9.24, 6.75, 9.21], [6.98, 0.52, 6.14], [6.69, 4.26, 2.7], [1.99, 1.83, 2.87], [3.53, 5.7, 10.39], [8.34, 3.26, 10.48], [3.08, 4.15, 2.93], [8.54, 9.4, 5.98], [8.34, 1.16, 8.78], [8.05, 7.5, 3.82], [6.05, 5.62, 8.45], [8.27, 4.5, 7.93], [4.56, 5.68, 1.54], [10.75, 4.27, 9.34], [7.05, 2.26, 1.33], [6.16, 9.67, 1.18], [10.88, 1.76, 10.39], [5.73, 7.56, 2.52], [8.57, 0.37, 0.27], [5.25, 0.97, 2.28], [6.14, 9.57, 4.42], [3.35, 7.67, 4.22], [9.37, 3.45, 1.75], [7.78, 10.91, 2.69], [6.07, 2.67, 8.69], [5.44, 0.68, 10.89], [6.31, 4.72, 11.0], [1.34, 9.14, 5.62], [10.91, 7.29, 11.08], [4.01, 2.97, 0.61], [10.55, 0.99, 2.62], [6.53, 10.24, 8.15], [1.9, 10.28, 3.25], [5.12, 3.02, 4.4], [4.15, 9.79, 6.66], [1.19, 9.48, 9.84], [2.09, 4.09, 8.29]], "Ta": [[6.33, 2.38, 3.28], [6.76, 0.27, 0.93], [1.3, 0.3, 2.12], [10.03, 5.43, 8.09], [6.74, 9.69, 6.24], [9.64, 10.5, 2.17], [7.65, 4.15, 1.04], [3.37, 11.16, 8.19], [9.81, 2.94, 3.59], [11.07, 8.3, 9.4], [3.2, 4.71, 0.67], [10.52, 9.31, 5.8], [1.84, 3.41, 4.04], [9.53, 6.47, 4.27], [7.08, 6.14, 6.91], [1.07, 2.69, 9.49], [6.69, 0.89, 7.92], [8.74, 7.68, 11.06], [3.02, 8.5, 5.84], [1.73, 5.44, 7.12], [6.91, 4.13, 9.29], [6.94, 8.83, 2.84], [0.78, 1.3, 6.27]]}}, "density": {"method": "The volume that VASP's r²SCAN+rVV10 gave after the learned potential's quench.", "known_error": "It was 4% from the measured density (root mean square) in 45 oxide glasses and dense films.", "g_per_cm3": 6.95}, "thermal_conductivity": {"method": "Calculated by the harmonic theory of Allen and Feldman, in r²SCAN+rVV10 without spin, by our plane-wave PAW DFT code. That relaxed the cell's atoms again at its volume, to 0.003 eV/Å, and found its force constants by perturbation theory, at 500 eV and Γ. They were interpolated to 4×4×4 wavevectors, with the long-ranged forces of the Born charges. A mode's diffusivity sums its couplings to the others by the heat flux, and we gave that sum's delta function a Gaussian's standard deviation of 1.1 meV, which is four spacings of the lower half of the modes. The modes have Bose–Einstein statistics, and the structure is frozen at every temperature. Anharmonicity, the long free paths of sound waves, any electrons' heat and a film's interfaces are left out.", "known_error": "It usually reads low, and it failed its check on films. For about 55 bulk oxide glasses at room temperature, it gave a median 0.8 of the measured value, and 0.65 to 1.1 for eight in ten. About a quarter of those were measured as diffusivities, which we multiplied by our own heat capacities. For 19 oxide and nitride films the median was 0.8 too, but that range was 0.5 to 1.6, and it predicted the changes between one laboratory's films no better than assuming none. In–Zn and In–Ga–Zn oxides read 0.45 to 0.75, and no oxide of Hf or Zr could be checked. Other temperatures are nearly unchecked, and the cold values can be much lower still, as Si₃N₄'s was at 100 K.", "cautions": ["Some of these results are doubtful; see the notes after them."], "at_300_k_w_per_m_k": 0.569, "along_x_y_and_z_at_300_k_w_per_m_k": [0.535, 0.637, 0.535], "by_temperature_w_per_m_k": {"100 K": 0.318, "150 K": 0.414, "200 K": 0.482, "250 K": 0.532, "300 K": 0.569, "400 K": 0.618, "500 K": 0.647, "600 K": 0.665}, "notes_on_the_results": {"cautions": ["In this cell, some interpolated modes away from Γ are imaginary, and are left out."]}}, "dielectric_response": {"method": "Perturbation theory in r²SCAN+rVV10 by our DFT code, on a shifted 2×2×2 mesh, with the ions' part from the harmonic modes at Γ. One soft mode can dominate that part in a cell.", "known_error": "These weren't themselves checked against measurements. In 356 oxide cells both constants were a median 2% above those of a method in VASP, whose static constant erred by about 25% against measured oxides. That one was 1.6 to 1.8 times too high for five of nine films with much La or Zr, and only 0.4 to 0.6 of the four highest measured constants, those of Nb₂O₅, SrTa₂O₆, LaLuO₃ and a bismuth borate.", "electronic_dielectric_constant": 3.9, "static_dielectric_constant": 16.7, "mean_born_charges_e": {"Al": 3.21, "La": 4.42, "O": -2.3, "Ta": 5.61}}, "run_times": ["r²SCAN+rVV10 relaxation, perturbation theory with a field and Allen–Feldman sums in our DFT code (98 atoms): 543 s on 16 vCPUs (AMD EPYC)."]}